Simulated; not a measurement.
{"formula": "V3W(PO4)6", "space_group": "P1", "property": "orbital make-up of the electronic states", "method": {"name": "r²SCAN+U (U = 1 eV on V and 3 eV on W), with Löwdin's projections of the states", "program": "our DFT code", "known_error": "In our tests on eleven compounds of Cr to Ni, VASP's U, which acts on other orbitals than our DFT code's, gave the d states 1 to 9 points more of the valence edge, in one made the lowest empty state another band's, and moved the d states' centre up by up to 0.4 eV and the anion's p down by up to 0.6 in the five where those were compared, while another choice of orbitals often changes a share by 10 to 60% of itself."}, "notes": ["Our DFT code projects the states on free atoms' orbitals, made orthogonal by Löwdin's method, and our own script averages over energy, so counts and shares are approximate.", "A shell's centre is the mean energy of the middle 80% of its filled states, over all its element's atoms, and its marks are the means around their 10% and 90% points. Its count includes its share of the bonds, so a formally empty shell has one too.", "What a shell has below the lowest energy that is counted, as in the 2s bands of N, O and F, is left out, so its count can be short.", "Energies are from the valence-band top, and states are counted down to −12 eV. A shell may have gaps between its marks, so its centre is a mean and needn't be a level. Weight in a distant band can pull a mark far out, and the centre too.", "The U lowers the filled states of the shell that it acts on and raises the empty ones, so these figures depend on its size.", "The shares of the highest filled and the lowest empty state are means over any states that are degenerate with them. Those within 0.3 eV can differ, since a flatter band nearby can outweigh that state.", "The rest of the states lies in shells that aren't named, such as most elements' outer s, or in no orbital, as between the atoms. Most metals' empty p shells aren't projected on, so their neighbours' counts and shares take in part of that weight.", "These states are calculated without spin–orbit coupling, which would split W 5d.", "The remaining notes are on the crystal's structure and ground state.", "r²SCAN+U can choose the wrong magnetic order, or give one to a crystal that really has none.", "A U can give moments to a compound with one d electron that really has none, as it does the metal SrVO₃, and VO₂, whose ions really pair.", "With a U, an order of the d orbitals can distort a crystal far more than it really does."], "caution": "The crystal's structure or ground state is in some doubt; see the notes after the results.", "values": {"filled_shells": {"V 3d": {"electrons_per_atom": 2.9, "centre_eV": -3.82, "lower_mark_eV": -7.7, "upper_mark_eV": -0.1}, "W 5d": {"electrons_per_atom": 3.0, "centre_eV": -6.66, "lower_mark_eV": -10.4, "upper_mark_eV": -3.4}, "P 3p": {"electrons_per_atom": 1.0, "centre_eV": -6.24, "lower_mark_eV": -8.2, "upper_mark_eV": -3.1}, "O 2p": {"electrons_per_atom": 5.0, "centre_eV": -4.09, "lower_mark_eV": -7.9, "upper_mark_eV": -1.6}}, "shares_within_0.3_eV_of_the_valence_band_top_percent": {"V 3d": 62, "O 2p": 34, "P 3p": 2, "W 5d": 1, "the rest": 3}, "shares_within_0.3_eV_of_the_conduction_band_bottom_percent": {"V 3d": 74, "O 2p": 19, "P 3p": 2, "W 5d": 2, "the rest": 3}, "shares_of_the_highest_filled_state_percent": {"V 3d": 60, "O 2p": 35, "P 3p": 2, "W 5d": 1, "the rest": 3}, "shares_of_the_lowest_empty_state_percent": {"V 3d": 77, "O 2p": 15, "P 3p": 3, "W 5d": 1, "the rest": 3}, "other_spins_edge_below_the_valence_band_top_eV": 1.06, "other_spins_edge_above_the_conduction_band_bottom_eV": 0.73, "top_and_bottom_have_opposite_spins": false}, "structure": {"cell": {"a": 8.383, "b": 8.405, "c": 8.706, "alpha": 90.58, "beta": 118.34, "gamma": 119.71}, "sites": [["V", "1a", 0, 0, 0], ["V", "1a", 0.0002, 0.4972, 0.5109], ["V", "1a", 0.5724, 0.28, 0.8621], ["W", "1a", 0.567, 0.7779, 0.3551], ["P", "1a", 0.0553, 0.3837, 0.1762], ["P", "1a", 0.0745, 0.1786, 0.691], ["P", "1a", 0.5014, 0.8866, 0.6927], ["P", "1a", 0.5037, 0.1099, 0.1779], ["P", "1a", 0.7863, 0.6042, 0.6864], ["P", "1a", 0.7931, 0.669, 0.1845], ["O", "1a", 0.0403, 0.1968, 0.1594], ["O", "1a", 0.0422, 0.1622, 0.8493], ["O", "1a", 0.0665, 0.4393, 0.35], ["O", "1a", 0.105, 0.3639, 0.6552], ["O", "1a", 0.26, 0.1659, 0.7202], ["O", "1a", 0.2818, 0.5495, 0.2097], ["O", "1a", 0.2929, 0.7285, 0.6717], ["O", "1a", 0.296, 0.0961, 0.1346], ["O", "1a", 0.4697, 0.9144, 0.2101], ["O", "1a", 0.4931, 0.8403, 0.5139], ["O", "1a", 0.5308, 0.0825, 0.7154], ["O", "1a", 0.534, 0.1202, 0.02], ["O", "1a", 0.6167, 0.446, 0.7135], ["O", "1a", 0.6269, 0.4756, 0.0274], ["O", "1a", 0.6432, 0.7212, 0.2014], ["O", "1a", 0.6523, 0.634, 0.5023], ["O", "1a", 0.6971, 0.8971, 0.8531], ["O", "1a", 0.699, 0.2684, 0.3568], ["O", "1a", 0.8569, 0.0033, 0.5124], ["O", "1a", 0.8855, 0.3908, 0.0074], ["O", "1a", 0.917, 0.5434, 0.6575], ["O", "1a", 0.9239, 0.6537, 0.369], ["O", "1a", 0.941, 0.8303, 0.1441], ["O", "1a", 0.948, 0.7963, 0.8371]], "relaxed_in": "r²SCAN+U (U = 1 eV on V and 3 eV on W)", "starting_structure": "a calculated one from the Materials Project"}, "ground_state": {"method": "r²SCAN+U", "program": "our DFT code", "energy_above_hull_meV_per_atom": 1, "magnetic_order": "ferromagnetic", "kind_of_order_is_decided_in_this_method": false}, "notes_on_the_results": {"notes": ["The remaining notes are on the crystal's structure and ground state.", "The crystal's relaxation began in space group R3 with 34 atoms in the primitive cell, and didn't keep that symmetry.", "The electrons with a U may settle in several states, and this is the lowest that a search found in this cell."]}, "run_times": {"this_property": ["Our DFT code, r²SCAN+U single point with density of states (68 atoms, 48 k-points, 256-point k-mesh for the density of states, spin-polarised): 34 min on 16 vCPUs (AMD EPYC)."]}}